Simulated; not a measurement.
{"material": "amorphous Ti₅₃Nb₃₇La₁₀ oxide", "family": "optical oxide films and glasses", "design": {"base": "Ti", "second": "La", "second_percent": 10, "third": "Nb", "third_percent": 37, "fourth": null, "fourth_percent": 0}, "nominal_atomic_percent": {"La": 3.19, "Nb": 11.8, "O": 68.1, "Ti": 16.91}, "method": "One cell of this glass, which learned potentials quenched from the melt and DFT then relaxed. One cell's values scatter about the glass's. Springs kept the hot anions from pairing. So fast a quench leaves more disorder than a real glass has, and the composition may really crystallise or unmix. VASP then calculated the cells in r²SCAN+rVV10 at one k-point, without spin. A cell counts as relaxed if no force is over 0.15 eV/Å. A learned potential proposes how the ions follow a strain or a field, and directions in which it slides are pinned. That can leave one cell's modulus a fifth too high. The moduli are Voigt's averages, an upper bound. Neighbours are counted within 1.32 times the cation's usual distance to its three nearest anions, and their means are over the cations. The mean bond length averages each kind of bond's median. The formation energy is from the elements' crystals and molecules, whose runs had their own cutoff and k-meshes, with no correction. The electrons' responses are plain r²SCAN's. The spectrum is of independent electrons on a finer mesh, with the empty bands raised by HSE06's shift. Tauc's line is fitted where α is 30,000 to 200,000 per cm, and no gap is given where it ends well below the cells' lowest transitions. The index is at 633 nm, from ε∞ in a finite field, with that spectrum's dispersion.", "check_against_measurements": {"summary": "Against measurements on dense films and bulk glasses of oxides and oxynitrides, this method's mean error, and its root-mean-square error in a change, were: density 1% low and 5% (45 cases); Young's modulus 18% low and 21% (29 cases); index 1% high and 3% (34 cases); dielectric constant κ 3% low and 37% (76 cases); Tauc gap 13% low and 23% (31 cases, and 1 with no value). Over amorphous materials of all sorts, they were 1% high and 2% for 50 bond lengths, and 1% high and 13% for 53 coordination numbers. No formation energy or thermal conductivity was compared.", "properties": {"density": {"bar": "met", "least_change_taken_as_resolved": "12%"}, "Young's modulus": {"bar": "missed, with an error in a change of 21% (23% among films), against a bar of 11% and 64% for predicting no change", "least_change_taken_as_resolved": "26%"}, "refractive index": {"bar": "missed, with an error in a change of 4.1% among films, against a bar of 3.5% and 19% for predicting no change", "least_change_taken_as_resolved": "7%"}, "dielectric constant κ": {"bar": "missed, with an error in a change of 37% (45% among films), against a bar of 15% and 90% for predicting no change", "least_change_taken_as_resolved": "57%"}, "Tauc gap": {"bar": "missed, with an error in a change of 23%, against a bar of 9% and 39% for predicting no change", "least_change_taken_as_resolved": "26%"}, "mean bond length": {"bar": "missed, with an error in a change of 2.7% among films, against a bar of 2% and 22% for predicting no change", "least_change_taken_as_resolved": "4%"}, "mean coordination number": {"bar": "missed, with an error in a change of 13% (15% among films), against a bar of 10% and 69% for predicting no change", "least_change_taken_as_resolved": "17%"}}}, "atoms_in_the_cell": {"La": 3, "Nb": 11, "O": 66, "Ti": 17}, "density_g_per_cm3": 4.393, "youngs_modulus_gpa": 84.953, "mean_coordination": 5.677, "mean_bond_length_angstrom": 2.012, "formation_energy_ev_per_atom": -3.178, "static_dielectric_constant": 29.45, "refractive_index": 2.271, "tauc_gap_ev": 4.185, "bulk_modulus_gpa": 61.978, "shear_modulus_gpa": 33.405, "electronic_dielectric_constant": 4.882, "hse06_gap_between_levels_at_gamma_ev": 4.212, "failures": [], "structure_from_the_learned_potential": {"cubic_cell_side_angstrom": 10.736, "positions_angstrom": {"La": [[5.148, 5.931, 1.732], [8.428, 1.249, 7.77], [1.978, 10.523, 9.019]], "Nb": [[1.163, 7.208, 8.201], [1.504, 1.674, 3.002], [4.704, 2.402, 3.534], [9.91, 1.63, 0.092], [2.796, 3.136, 7.555], [8.849, 7.246, 0.003], [2.117, 4.627, 4.267], [10.366, 6.866, 3.169], [6.071, 4.181, 9.034], [1.811, 8.959, 4.096], [6.988, 7.276, 4.606]], "O": [[10.319, 6.992, 7.131], [10.014, 5.409, 2.205], [5.563, 7.464, 5.897], [1.897, 6.232, 0.714], [3.577, 9.43, 2.95], [8.818, 9.602, 8.034], [0.635, 3.301, 10.535], [6.577, 10.638, 9.045], [3.375, 3.842, 0.415], [7.913, 5.534, 5.557], [1.563, 3.8, 2.45], [5.249, 3.522, 2.294], [4.24, 4.001, 8.308], [4.32, 8.003, 0.492], [8.243, 7.16, 8.874], [5.851, 0.894, 3.731], [6.972, 4.221, 0.047], [4.002, 0.06, 10.431], [5.612, 2.018, 10.699], [9.209, 10.616, 5.749], [9.331, 2.959, 1.51], [1.196, 5.377, 8.716], [2.85, 2.003, 9.307], [0.634, 5.789, 4.438], [5.561, 8.097, 8.477], [2.493, 4.391, 6.131], [1.891, 9.607, 0.774], [3.188, 7.062, 7.683], [10.584, 0.47, 9.571], [8.126, 2.505, 5.057], [6.827, 5.39, 7.933], [4.911, 5.814, 10.009], [0.815, 9.091, 7.402], [0.001, 7.683, 9.764], [9.231, 2.766, 9.448], [1.425, 7.798, 2.659], [5.797, 7.905, 3.088], [6.614, 0.577, 6.362], [10.116, 7.946, 1.346], [2.335, 8.114, 9.605], [8.627, 0.844, 3.163], [7.64, 8.816, 10.602], [7.096, 9.431, 4.378], [3.404, 5.582, 3.548], [0.068, 8.584, 4.731], [0.867, 2.819, 7.796], [3.314, 1.479, 1.958], [3.978, 9.893, 7.642], [2.882, 2.675, 4.194], [7.668, 6.401, 1.196], [5.458, 3.295, 5.01], [8.201, 7.87, 6.227], [6.195, 5.672, 3.883], [4.566, 9.887, 5.246], [6.694, 2.696, 8.224], [0.127, 2.504, 4.034], [0.532, 1.176, 1.52], [8.648, 7.333, 3.624], [8.199, 0.806, 0.3], [2.755, 8.043, 5.357], [9.46, 5.369, 10.431], [3.529, 1.697, 6.637], [9.423, 4.583, 7.579], [1.622, 0.129, 4.075], [7.898, 4.028, 3.047], [5.657, 10.208, 1.565]], "Ti": [[6.446, 0.375, 0.064], [9.121, 2.534, 3.395], [1.189, 7.918, 0.547], [4.823, 0.348, 6.544], [10.618, 3.981, 8.822], [4.157, 8.275, 6.59], [3.762, 9.631, 1.066], [8.513, 6.1, 7.253], [3.818, 2.032, 0.153], [4.224, 7.315, 9.431], [9.784, 8.932, 6.53], [1.715, 4.423, 0.746], [7.075, 4.158, 4.667], [8.446, 4.569, 1.061], [7.752, 0.372, 4.732], [5.435, 9.682, 3.389], [7.284, 8.862, 8.82]]}}, "structure_relaxed_by_dft": {"cubic_cell_side_angstrom": 10.774, "positions_angstrom": {"La": [[5.166, 5.929, 1.719], [8.429, 1.241, 7.791], [2.017, 10.573, 9.024]], "Nb": [[1.163, 7.257, 8.23], [1.505, 1.689, 3.027], [4.707, 2.415, 3.543], [9.971, 1.662, 0.074], [2.827, 3.137, 7.581], [8.895, 7.284, 10.772], [2.165, 4.658, 4.298], [10.417, 6.858, 3.159], [6.095, 4.182, 9.1], [1.816, 8.977, 4.104], [7.011, 7.311, 4.626]], "O": [[10.351, 7.061, 7.145], [10.147, 5.418, 2.133], [5.576, 7.425, 5.92], [1.923, 6.265, 0.694], [3.591, 9.441, 2.954], [8.842, 9.642, 8.044], [0.621, 3.373, 10.586], [6.592, 10.666, 9.098], [3.373, 3.867, 0.476], [7.859, 5.541, 5.624], [1.572, 3.823, 2.505], [5.345, 3.519, 2.319], [4.266, 3.989, 8.36], [4.335, 8.049, 0.48], [8.29, 7.213, 8.899], [5.784, 0.872, 3.807], [7.002, 4.244, 0.065], [4.0, 0.085, 10.487], [5.618, 2.039, 10.728], [9.222, 10.65, 5.746], [9.315, 2.953, 1.497], [1.189, 5.447, 8.745], [2.838, 2.03, 9.37], [0.652, 5.786, 4.435], [5.596, 8.105, 8.526], [2.541, 4.402, 6.165], [1.91, 9.635, 0.799], [3.189, 7.112, 7.72], [10.653, 0.46, 9.635], [8.093, 2.476, 5.044], [6.885, 5.392, 8.027], [4.907, 5.835, 10.04], [0.804, 9.161, 7.42], [0.005, 7.719, 9.803], [9.311, 2.77, 9.43], [1.431, 7.804, 2.674], [5.816, 7.911, 3.096], [6.619, 0.536, 6.391], [10.161, 7.968, 1.355], [2.336, 8.167, 9.633], [8.574, 0.843, 3.14], [7.685, 8.84, 10.631], [7.099, 9.441, 4.4], [3.434, 5.622, 3.548], [0.07, 8.618, 4.738], [0.9, 2.878, 7.832], [3.331, 1.51, 1.989], [4.023, 9.903, 7.646], [2.878, 2.682, 4.229], [7.727, 6.428, 1.21], [5.449, 3.316, 5.028], [8.23, 7.887, 6.243], [6.225, 5.683, 3.861], [4.577, 9.838, 5.257], [6.72, 2.696, 8.289], [0.078, 2.465, 4.035], [0.571, 1.247, 1.499], [8.694, 7.255, 3.668], [8.228, 0.849, 0.249], [2.727, 8.045, 5.388], [9.476, 5.399, 10.448], [3.511, 1.656, 6.682], [9.502, 4.664, 7.591], [1.648, 0.114, 4.057], [8.011, 4.099, 3.088], [5.684, 10.254, 1.577]], "Ti": [[6.473, 0.402, 0.065], [9.113, 2.535, 3.398], [1.2, 7.949, 0.556], [4.832, 0.317, 6.519], [10.658, 4.031, 8.838], [4.171, 8.277, 6.581], [3.775, 9.669, 1.069], [8.523, 6.153, 7.284], [3.82, 2.055, 0.167], [4.232, 7.347, 9.463], [9.838, 8.963, 6.548], [1.706, 4.457, 0.799], [7.062, 4.198, 4.665], [8.495, 4.598, 1.066], [7.776, 0.368, 4.738], [5.441, 9.694, 3.393], [7.311, 8.898, 8.848]]}}, "run_times": ["melt and quench on the learned potential PET-MAD-S 1.6 (with VASP's single points, to correct its pressure), 6 runs (97 to 104 atoms): 5,850 to 11,048 s each on 4 vCPUs (AMD EPYC, Intel Xeon).", "r²SCAN+rVV10 relaxation in VASP, 6 runs (97 to 104 atoms): 570 to 3,214 s each on 16 vCPUs (AMD EPYC, Intel Xeon).", "r²SCAN response to a field in VASP, 4 runs (97 to 103 atoms): 2,049 to 3,425 s each on 16 vCPUs (AMD EPYC, Intel Xeon).", "r²SCAN+rVV10 force constants in VASP, 4 runs (97 to 103 atoms): 931 to 1,347 s each on 16 vCPUs (AMD EPYC, Intel Xeon).", "r²SCAN+rVV10 elastic constants in VASP, 6 runs (97 to 104 atoms): 1,374 to 2,875 s each on 16 vCPUs (AMD EPYC).", "HSE06 levels in VASP, 4 runs (97 to 103 atoms): 336 to 572 s each on 16 vCPUs (AMD EPYC, Intel Xeon).", "r²SCAN optical spectrum in VASP, 4 runs (97 to 103 atoms): 899 to 1,443 s each on 16 vCPUs (AMD EPYC).", "r²SCAN response to a field in VASP (again, by damped steps, as the Born charges had missed their sum rule), 2 runs (100 to 103 atoms): 5,085 to 5,780 s each on 16 vCPUs (AMD EPYC)."]}